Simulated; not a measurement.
{"formula": "BaMnAgAs2", "space_group": "I-4m2", "property": "orbital make-up of the electronic states", "method": {"name": "r²SCAN, with Löwdin's projections of the states", "program": "our DFT code", "known_error": "In our tests on 61 crystals, our DFT code and VASP agreed within 0.05 eV on a centre and 1 point on a share nine times in ten, but another choice of orbitals often changes a share by 10 to 60% of itself, and typically moves a centre by 0.1 eV, or by 0.3 for an early metal's d and 0.7 for a metal's p."}, "notes": ["Our DFT code projects the states on free atoms' orbitals, made orthogonal by Löwdin's method, and our own script averages over energy, so counts and shares are approximate.", "A shell's centre is the mean energy of the middle 80% of its filled states, over all its element's atoms, and its marks are the means around their 10% and 90% points. Its count includes its share of the bonds, so a formally empty shell has one too.", "Energies are from the Fermi level, and states are counted down to −12 eV, or −17 for Ba 5p, As 4s and As 4p. A shell may have gaps between its marks, so its centre is a mean and needn't be a level. Weight in a distant band can pull a mark far out, and the centre too.", "Densities of states are of both spins, and are converged to about 5%, except beside narrow peaks and in dips. Those at the Fermi level are averaged over about 0.1 eV, so beside a steep edge they take in its tail.", "The rest of the states lies in shells that aren't named, such as most elements' outer s, or in no orbital, as between the atoms. Most metals' empty p shells aren't projected on, so their neighbours' counts and shares take in part of that weight.", "The empty d shell of Ba is projected on for the shares, and not for the counts.", "The d shell of Ba is wide enough to take in part of the neighbours' states, so its weight at the Fermi level can be too high.", "These states are calculated without spin–orbit coupling, which would split Ba 5p.", "The remaining notes are on the crystal's structure and ground state.", "r²SCAN can give a metal moments that are too large, or that the real one lacks, and can choose the wrong order."], "values": {"filled_shells": {"Ba 5p": {"electrons_per_atom": 6.0, "centre_eV": -13.79, "lower_mark_eV": -14.0, "upper_mark_eV": -13.2}, "Mn 3d": {"electrons_per_atom": 5.5, "centre_eV": -3.27, "lower_mark_eV": -4.4, "upper_mark_eV": -1.4}, "Ag 4d": {"electrons_per_atom": 9.8, "centre_eV": -4.97, "lower_mark_eV": -5.5, "upper_mark_eV": -3.1}, "As 4s": {"electrons_per_atom": 1.8, "centre_eV": -10.81, "lower_mark_eV": -11.5, "upper_mark_eV": -6.7}, "As 4p": {"electrons_per_atom": 4.4, "centre_eV": -2.63, "lower_mark_eV": -5.2, "upper_mark_eV": -0.7}}, "states_at_the_fermi_level_per_eV_per_atom": 0.26, "mean_states_per_eV_per_atom_in_ranges_from_the_fermi_level": {"−1.5 to 0 eV": 0.52, "−0.3 to 0 eV": 0.28, "0 to 0.3 eV": 0.25, "0 to 1.5 eV": 0.35}, "shares_at_the_fermi_level_percent": {"As 4p": 62, "Ba 5d": 13, "Mn 3d": 9, "Ag 4d": 6, "As 4s": 2, "the rest": 7}, "states_at_the_fermi_level_per_eV_per_atom_of_its_element": {"Ba 5d": 0.17, "Mn 3d": 0.12, "Ag 4d": 0.082, "As 4s": 0.01, "As 4p": 0.4}}, "structure": {"cell": {"a": 4.28, "c": 13.004}, "sites": [["Ba", "2a", 0, 0, 0], ["Mn", "2c", 0, 0.5, 0.25], ["Ag", "2d", 0, 0.5, 0.75], ["As", "4e", 0, 0, 0.3655]], "relaxed_in": "r²SCAN", "starting_structure": "a calculated one from the Open Quantum Materials Database"}, "ground_state": {"method": "r²SCAN", "program": "our DFT code", "energy_above_hull_meV_per_atom": 60, "magnetic_order": "ferromagnetic"}, "notes_on_the_results": {"notes": ["Within 1.5 eV of the Fermi level the density of states, per eV and atom and averaged over about 0.1 eV, is highest (0.89) at +1.30 eV. Within 1.5 eV of the Fermi level it is lowest (0.16) at +0.60 eV."]}, "run_times": {"this_property": ["Our DFT code, r²SCAN single point with density of states, 2 runs (5 atoms, 9×9×9 k-mesh, 16×16×16 k-mesh for the density of states, spin-polarised): 46 to 47 s each on 16 vCPUs (AMD EPYC).", "Of these, the runs added for the analysis of the shells (methods run: r²SCAN) used 13 vCPU-minutes.", "Of these, the runs added for the analysis of the Fermi level (methods run: r²SCAN) used 12 vCPU-minutes.", "A calculation may also rest on runs that weren't added for it."]}}